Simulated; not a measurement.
{"formula": "Bi12SnO20", "space_group": "I23", "property": "point defect", "of": {"defect": "O vacancy", "site": ["O", "8c", 0.1888, 0.1888, 0.1888]}, "method": {"name": "r²SCAN supercell at one k-point, searched from several starting structures in PBEsol, corrected for its size, and set against HSE06's band edges", "program": "VASP 6.6.1, with our DFT code for the band edges and the permittivity, and pydefect 0.10.1 for the correction", "known_error": "Seven anion vacancies' levels were 0.6 eV from measured ones on average; formation energies were 0.5 eV off for Schottky and Frenkel pairs, nearly all in halides, and a like calculation of neutral oxygen vacancies was 0.8 eV off."}, "notes": ["In such a compound of Bi, HSE06's gap may be too wide as well as too narrow, and the levels' depths err with it. The edges' error also passes into the formation energies of charged states, and of those with a shallow or localised carrier.", "The remaining notes are on the crystal's structure and ground state.", "With spin–orbit coupling a gap in r²SCAN is usually too narrow, so it needn't be nearer the real one than the gap without."], "caution": "Some of these results are doubtful; see the notes after them.", "values": {"host_band_gap_eV": 3.52, "stable_charges": [2, 0], "further_charges_may_be_stable": true, "transition_levels": [{"charges": "+2/0", "above_valence_band_eV": 2.46, "below_conduction_band_eV": 1.06}], "formation_energy_with_fermi_level_at_valence_band_top_eV": {"+2": -3.15, "+1": -0.47, "0": 1.76}, "formation_energy_with_fermi_level_in_mid_gap_eV": 0.36, "growth_for_these_energies": {"favours_the_defect": "most", "chemical_potentials_from_elements_at_0_K_eV": {"O": -2.14}, "in_equilibrium_with": ["the phases into which the crystal would decompose, in its place", "elemental Bi", "solid Bi₂Sn₂O₇ from OQMD"]}, "opposite_growth": {"chemical_potentials_from_elements_at_0_K_eV": {"O": -1.1}, "in_equilibrium_with": ["the phases into which the crystal would decompose, in its place", "O₂ gas at 1000 K and 1 bar"], "adds_to_formation_energy_eV": 1.04}, "capture_of_a_carrier": {"charge_before": 0, "captures": "hole", "zero_phonon_line_eV": 2.23, "relaxation_energy_eV": 0.96, "mean_phonon_energy_meV": 27, "huang_rhys_factor": 36.2, "classical_barrier_to_nonradiative_capture_eV": 0.41, "emission_peak_if_radiative_eV": 1.26, "emission_width_at_300_K_eV": 0.55}}, "structure": {"cell": {"a": 10.26}, "sites": [["Bi", "24f", 0.0153, 0.1767, 0.3198], ["Sn", "2a", 0, 0, 0], ["O", "8c", 0.1888, 0.1888, 0.1888], ["O", "8c", 0.3894, 0.3894, 0.3894], ["O", "24f", 0.0119, 0.3661, 0.7455]], "relaxed_in": "r²SCAN", "starting_structure": "a calculated one from the Materials Cloud three-dimensional crystals database, as copied in the data set Massive Atomic Diversity"}, "ground_state": {"method": "r²SCAN", "program": "our DFT code", "energy_above_hull_meV_per_atom": 16, "magnetic_order": "none"}, "notes_on_the_results": {"notes": ["Charges from +2 to 0 were calculated, in a supercell of 66 atoms whose images lie 10.3 Å apart. There, at one mean-value k-point, away from Γ, VASP relaxed nine defect structures with PBEsol, and then, with r²SCAN, the best at each charge that the defect held. A relaxation stops, often at its first step in the second functional, once it is predicted to gain under 4 meV more in the first or 8 meV in the second, and that gain is counted. One that runs out of steps may have up to 50 meV left. The size correction (after Kumagai and Oba) uses a static permittivity of 39. Of three sites it is on the one that is lowest at a charge of +2, by 0.14 and 0.21 eV in PBEsol. Its other charges were started only there, and on another site its levels may differ.", "Aligned by the mean electrostatic potential, HSE06's valence-band top lies 0.50 eV below r²SCAN's, and its conduction-band bottom 0.20 eV above r²SCAN's, whose gap is 2.82 eV with the supercell's settings. These values leave out spin–orbit coupling, which narrows the ground state's gap by 0.28 eV. Unless it is said below, a deep level stays put while those edges move, so its depth changes by that edge's shift.", "The level (+2/0) takes more than one electron at once (negative U), and there the charge +1 lies 0.23 eV higher.", "At a charge of +2, its 3 nearest Bi (at first 2.23 Å away) move about 0.35 Å outwards. At a charge of 0, its 3 nearest Bi (at first 2.23 Å away) move by up to 0.1 Å outwards and 0.3 Å inwards.", "These energies put the crystal 16 meV per atom above its competing phases of other formulas, which is within the functional's error, so it is taken as level with them, which narrows the chemical potentials' range or fixes them.", "At a charge of 0 the defect can capture a hole from the valence-band top, which frees 2.23 eV. The atoms then move, by 9.1 amu^½ Å in mass-weighted distance, and give 0.96 eV to phonons, so the emission peaks at 1.26 eV. Of that relaxation, 0.27 eV is the correction for the cell's size, mostly for the ions' polarisation beyond it. The motion and its forces are only those within the cell. By the forces that set off that motion, the phonons' mean energy is 27 meV, and so the Huang–Rhys factor is 36. That makes the band 0.38 eV wide at half its height in the cold, and 0.55 eV at 300 K. The two states' parabolas cross 0.41 eV up, which is the classical barrier to capture without light. Any error in HSE06's gap passes into these energies. This capture is at the level (+1/0), 2.23 eV above the valence-band top and 1.29 eV below the conduction-band bottom. That isn't among the levels above, since the state at a charge of +1 misses being stable by 0.23 eV where it comes nearest. In that state, with one unpaired electron and 54% of the atoms' spin on three Bi, its 3 nearest Bi (at first 2.23 Å away) move about 0.1 Å outwards. Stiff modes rule the phonons' mean energy, so the Huang–Rhys factor is a lower bound. The hole is taken from its band's edge, though by this method it first traps itself in this crystal, by perhaps 0.27 eV, which would lower the zero-phonon line by as much. In our tests in GaN, this method's emission peaks were 0.15 to 0.9 eV too low.", "No run was made at a negative charge, since the search stops where PBEsol shows no level of the defect's own for more electrons, so such a state isn't ruled out.", "A separate search, for the crystal's neutral vacancies, which our DFT code relaxed from a learned potential's guesses, found this defect lower, with a formation energy at the valence-band top of 0.42 eV at a charge of 0, though perhaps on another site. So a stable charge or a level may be missing or wrong here.", "O₂ is taken as no richer than at 1000 K and 1 bar, and all else is at 0 K. With the Fermi level less than 1.58 eV above the valence-band top its energy is below zero, so it would form until it had pushed the Fermi level back.", "The remaining notes are on the crystal's structure and ground state.", "The ground state's band edges weren't searched for again with spin–orbit coupling, so its gap with that may be too wide.", "Without spin–orbit coupling, a wide gap in r²SCAN of an oxide of Bi is typically within about 10% of the measured edge of absorption."]}, "run_times": {"this_property": ["Our DFT code, r²SCAN single point (33 atoms, 5×5×5 k-mesh): 16 s on 16 vCPUs (AMD EPYC).", "Our DFT code, HSE06 single point with band energies (33 atoms, 3×3×3 k-mesh, bands at 1 k-point): 96 s on 16 vCPUs (AMD EPYC).", "Our DFT code, r²SCAN single point with band energies (33 atoms, 32 k-points, bands at 4 k-points): 24 s on 4 vCPUs (AMD EPYC).", "Our DFT code, r²SCAN DFPT Γ-point phonons, permittivity and Born charges with their ground state (33 atoms, 3×3×3 k-mesh, further k-points of its own for the field's response): 2.4 min on 16 vCPUs (AMD EPYC).", "pydefect, finite-size charge corrections, 10 runs: 2 to 3 s each on 4 vCPUs, summing to 23 s.", "Its runs, timed or not, include those on the perfect crystal, and any on an element, but not those behind its hull of competing phases."]}}